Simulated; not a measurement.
{"material": "amorphous Si₉₀N₁₀ at 2.432 g/cm³", "nominal_atomic_percent": {"N": 10.0, "Si": 90.0}, "how_its_cells_were_made": "Learned potentials (NEPs) cooled 6 melts of about 100 atoms (starting temperature 2500 to 2800 K) at 4.7 to 20 K/ps, at the stated density. Of several coolings of each, the amorphous one of lowest energy was annealed by the learned potential PET-MAD. The amorphous ones were 4 from NEP89 and 2 from the NEP fitted to PBEsol. VASP, in r²SCAN+rVV10 without spin, then relaxed each glass's atoms at 0 K. Springs hindered gas molecules from forming while it was hot. The density is an input. So fast a quench leaves far more dangling bonds than a real film has, and the composition may really crystallise or unmix.", "cell": "Number 5 of 6. One cell's values scatter about the glass's.", "atoms_in_the_cell": {"N": 10, "Si": 90}, "structure": {"method": "A learned potential's quench, last relaxed in r²SCAN+rVV10 by our DFT code.", "cubic_cell_side_angstrom": 12.213, "positions_angstrom": {"N": [[8.28, 9.6, 6.12], [2.66, 5.56, 0.46], [3.75, 7.61, 5.35], [1.71, 11.17, 12.19], [6.33, 9.48, 4.23], [5.7, 8.98, 7.13], [9.44, 1.98, 0.85], [6.21, 7.9, 9.9], [3.29, 6.03, 3.11], [1.0, 10.41, 2.58]], "Si": [[2.63, 9.82, 7.73], [4.57, 0.71, 7.99], [11.68, 8.27, 0.52], [3.95, 11.03, 3.72], [8.2, 1.42, 6.69], [0.17, 7.19, 2.48], [4.92, 6.2, 2.43], [7.23, 4.86, 10.88], [9.59, 11.18, 3.25], [5.54, 8.55, 2.86], [5.94, 9.31, 8.89], [10.26, 6.49, 11.9], [4.48, 3.99, 5.18], [10.76, 11.32, 11.54], [0.73, 11.48, 10.77], [6.11, 11.25, 4.29], [3.2, 12.04, 0.29], [3.88, 4.06, 7.48], [7.19, 5.88, 7.4], [11.77, 4.83, 11.12], [3.23, 5.99, 4.84], [10.7, 6.18, 3.79], [0.42, 5.83, 9.19], [10.63, 2.39, 2.08], [4.41, 5.4, 0.13], [0.9, 3.46, 4.33], [3.05, 8.22, 10.84], [3.37, 8.77, 4.07], [4.79, 6.06, 8.05], [6.22, 1.3, 12.11], [5.09, 2.77, 8.95], [1.0, 9.06, 3.72], [2.64, 0.36, 4.69], [8.14, 9.61, 0.26], [0.4, 0.6, 7.1], [6.76, 8.77, 5.74], [6.57, 11.3, 0.83], [1.14, 5.36, 5.7], [8.9, 3.76, 9.59], [0.76, 7.86, 10.36], [3.26, 8.53, 0.93], [2.31, 6.59, 1.83], [7.31, 6.62, 5.2], [2.65, 2.47, 11.83], [9.19, 4.67, 7.53], [4.92, 3.21, 11.35], [7.75, 10.86, 9.34], [9.8, 3.99, 3.61], [9.39, 9.71, 10.46], [11.7, 9.26, 5.54], [9.71, 7.51, 9.8], [10.21, 10.09, 1.24], [1.83, 1.2, 10.1], [2.65, 12.06, 6.93], [3.06, 2.51, 3.99], [11.69, 1.89, 5.39], [1.03, 12.08, 3.08], [4.5, 10.44, 1.53], [7.52, 7.83, 1.63], [8.15, 5.74, 0.66], [8.05, 11.07, 6.97], [6.21, 4.99, 3.94], [1.32, 9.82, 0.98], [7.69, 0.75, 10.38], [7.81, 4.18, 2.46], [3.95, 0.07, 10.21], [7.36, 2.3, 8.69], [0.41, 2.34, 8.66], [8.84, 7.54, 3.62], [9.68, 3.07, 5.82], [2.32, 1.55, 1.89], [4.13, 8.1, 6.97], [9.47, 9.45, 4.79], [9.76, 1.2, 11.51], [6.24, 0.17, 6.35], [1.54, 4.28, 7.79], [7.53, 6.8, 9.52], [3.87, 10.05, 9.68], [1.43, 4.37, 0.16], [4.83, 6.79, 10.31], [10.92, 2.82, 10.26], [10.71, 6.39, 7.95], [7.79, 2.03, 1.51], [11.6, 6.92, 5.86], [9.72, 12.12, 8.18], [0.58, 3.23, 1.99], [11.12, 0.65, 3.53], [11.49, 10.73, 7.43], [7.57, 0.01, 2.76], [0.7, 9.83, 9.06]]}}, "density": {"method": "It's an input.", "g_per_cm3": 2.43}, "pressure": {"method": "The static pressure at that density, in r²SCAN+rVV10 by our DFT code.", "known_error": "It was within 1.5 GPa of VASP's in 19 films. It depends on the quench, and isn't a prediction of a deposited film's stress.", "gpa": 1.3}, "thermal_conductivity": {"method": "Calculated by the harmonic theory of Allen and Feldman, in r²SCAN+rVV10 without spin, by our plane-wave PAW DFT code. That relaxed the cell's atoms again at its volume, to 0.003 eV/Å, and found its force constants by perturbation theory, at 500 eV and the k-point (¼, ¼, ¼). They were interpolated to 4×4×4 wavevectors. The long-ranged forces of the Born charges are left out in this cell, where the filled and empty levels at that k-point, which may be a defect's, lie within 0.5 eV, and the levels there are smeared by 0.05 eV. A mode's diffusivity sums its couplings to the others by the heat flux, and we gave that sum's delta function a Gaussian's standard deviation of 1.1 meV, which is four spacings of the lower half of the modes. The modes have Bose–Einstein statistics, and the structure is frozen at every temperature. Anharmonicity, the long free paths of sound waves, any electrons' heat and a film's interfaces are left out.", "known_error": "It failed its check, and can read far too low. For 17 films of silicon nitride, silicon and carbon at room temperature, it gave a median 0.7 of the measured value, and 0.4 to 1.0 for eight in ten. It told them apart no better than one constant does. Hydrogenated silicon came out at a third of the measured value, and a bulk diamond-like carbon at under a tenth. Three carbon films read 0.8 to 1.5 at room temperature, and 0.4 to 0.9 at 100 K.", "cautions": ["Some of these results are doubtful; see the notes after them."], "at_300_k_w_per_m_k": 0.749, "along_x_y_and_z_at_300_k_w_per_m_k": [0.687, 0.791, 0.768], "by_temperature_w_per_m_k": {"100 K": 0.435, "150 K": 0.581, "200 K": 0.666, "250 K": 0.717, "300 K": 0.749, "400 K": 0.784, "500 K": 0.802, "600 K": 0.813}, "notes_on_the_results": {"cautions": ["In this cell, halving or doubling the Gaussian changes the value at 100 K by 16%."]}}, "run_times": ["r²SCAN+rVV10 relaxation, perturbation theory and Allen–Feldman sums in our DFT code (100 atoms): 686 s on 16 vCPUs (AMD EPYC)."]}